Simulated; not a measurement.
{"formula": "Cs3Rb3ZnF8", "space_group": "R-3m", "property": "orbital make-up of the electronic states", "method": {"name": "r²SCAN, with Löwdin's projections of the states", "program": "our DFT code", "known_error": "In our tests on 61 crystals, our DFT code and VASP agreed within 0.05 eV on a centre and 1 point on a share nine times in ten, but another choice of orbitals often changes a share by 10 to 60% of itself, and typically moves a centre by 0.1 eV, or by 0.3 for an early metal's d and 0.7 for a metal's p."}, "notes": ["Our DFT code projects the states on free atoms' orbitals, made orthogonal by Löwdin's method, and our own script averages over energy, so counts and shares are approximate.", "A shell's centre is the mean energy of the middle 80% of its filled states, over all its element's atoms, and its marks are the means around their 10% and 90% points. Its count includes its share of the bonds, so a formally empty shell has one too.", "What a shell has below the lowest energy that is counted, as in the 2s bands of N, O and F, is left out, so its count can be short.", "In our tests against measurement (in arXiv:1505.05245 and arXiv:2007.11150), r²SCAN put the d states of Zn and Cd 1.6 to 3.2 eV too high.", "The shares of the highest filled and the lowest empty state are means over any states that are degenerate with them. Those within 0.3 eV can differ, since a flatter band nearby can outweigh that state.", "The empty d shell of Cs isn't projected on, so the other atoms' shares take in part of that weight.", "These states are calculated without spin–orbit coupling, which would split Cs 5p and Rb 4p.", "The remaining notes are on the crystal's structure and ground state.", "The gap of a halide in r²SCAN is typically 25 to 35% too narrow, by our tests."], "caution": "Some of these results are doubtful; see the notes after them.", "values": {"filled_shells": {"Cs 5p": {"electrons_per_atom": 5.9, "centre_eV": -5.98, "lower_mark_eV": -6.5, "upper_mark_eV": -5.0}, "Rb 4p": {"electrons_per_atom": 6.0, "centre_eV": -8.23, "lower_mark_eV": -8.4, "upper_mark_eV": -8.0}, "Zn 3d": {"electrons_per_atom": 10.0, "centre_eV": -2.54, "lower_mark_eV": -3.4, "upper_mark_eV": -0.3}, "F 2p": {"electrons_per_atom": 5.8, "centre_eV": -1.28, "lower_mark_eV": -2.7, "upper_mark_eV": -0.6}}, "shares_within_0.3_eV_of_the_valence_band_top_percent": {"F 2p": 66, "Zn 3d": 32, "the rest": 2}, "shares_within_0.3_eV_of_the_conduction_band_bottom_percent": {"F 2p": 1, "the rest": 99}, "shares_of_the_highest_filled_state_percent": {"F 2p": 65, "Zn 3d": 32, "the rest": 3}, "shares_of_the_lowest_empty_state_percent": {"the rest": 100}}, "structure": {"cell": {"a": 7.873, "c": 20.001}, "sites": [["Cs", "9d", 0.5, 0, 0.5], ["Rb", "9e", 0.5, 0, 0], ["Zn", "3a", 0, 0, 0], ["F", "6c", 0, 0, 0.2568], ["F", "18h", 0.1264, 0.8736, 0.0594]], "relaxed_in": "r²SCAN", "starting_structure": "a calculated one from the Alexandria database"}, "ground_state": {"method": "r²SCAN", "program": "our DFT code", "energy_above_hull_meV_per_atom": 55, "magnetic_order": "none"}, "notes_on_the_results": {"notes": ["Energies are from the valence-band top, and states are counted down to −12 eV, or −17 for Cs 5p, Rb 4p and Zn 3d. A shell may have gaps between its marks, so its centre is a mean and needn't be a level. Weight in a distant band can pull a mark far out, and the centre too.", "The highest energy at which Cs 5p holds most of the states is −5.41 eV, and the next band begins 2.00 eV above that. The highest energy at which Rb 4p holds most of the states is −7.91 eV, and the next band begins 1.05 eV above that.", "The rest of the states lies in shells that aren't named, such as most elements' outer s, or in no orbital, as between the atoms. At the conduction-band bottom it is so large that the named shells are a poor description. Most metals' empty p shells aren't projected on, so their neighbours' counts and shares take in part of that weight."]}, "run_times": {"this_property": ["Our DFT code, r²SCAN single point with density of states (15 atoms, 4×4×4 k-mesh, 9×9×9 k-mesh for the density of states): 10 s on 16 vCPUs (AMD EPYC)."]}}